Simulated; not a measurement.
{"film": "amorphous In–Ga–Zn oxide (In:Ga:Zn = 10:1:1)", "defect": "an oxygen vacancy", "series": "Oxygen vacancies in amorphous In–Ga–Zn oxide (In:Ga:Zn = 10:1:1), from site to site", "method": "Plane-wave PAW DFT in our DFT code, at the one k-point (¼, ¼, ¼) and at the film's own fixed lattice. r²SCAN found the structures, with the middle of a smooth cutoff at 330 eV in the searches and then at 540 eV. HSE06, DD-PBE0 and HISS are single points at those structures, at 510 eV. DD-PBE0 has 1/ε∞ = 0.25 of exact exchange, by the film's calculated ε∞, and HISS is a double range-separated hybrid. An even number of electrons was relaxed without spin, and then tested for a lower magnetic state in r²SCAN, but in the hybrids only at saddles with a narrow gap. \"HSE06, relaxed\" is no single point, but has each structure converged again in HSE06. At each charge DFT relaxed starting structures about the site, and for a full shell that stayed there a learned potential proposed more. The lowest form at the site was taken, which needn't be the lowest in the cell. Where hops were searched, it then settled, step by step, into any lower minimum that it reaches with its electrons kept, either over less than 0.2 eV or, if that minimum is no hop away, by a way no higher than its lowest hop. Values are for the settled form unless they say otherwise. A vacancy lies at that O site of the perfect film which is left over when all O are matched to those by the least movement, so it can move while trapped electrons stay on some of the same metals. An ionised one often settles at another site, and its main level then includes that move. Annealing, which wasn't done, would let an ionised one find lower sites and the glass close up further about it, and so raise its levels. A formation energy has the Fermi level at the conduction edge, counts O from ½O₂ and H from ½H₂ at rest, and has Kumagai and Oba's correction for a charge's images. A level (q/q′) is the Fermi level at which those charges tie. Levels are counted from the same method's conduction edge in the perfect cell, with its atoms at rest, so a negative one is in the gap and a positive one in the band. That edge is at Γ, from a 2×2×2 mesh. Electrons that spread over more than a quarter of the atoms are the band's, and give no value. Atoms' shares and charges, lengths and harmonic wavenumbers are r²SCAN's. A free energy adds the ideal gas and three modes for each atom that comes or goes, and no other change in the film's vibrations or edges. To see whether the glass itself had relaxed, each full shell's form was undone, with any missing O put back in the best of up to 25 holes. A form one hop away wasn't, and may include such a gain. It's the end of one of the lowest few hops, and others may end lower. In, Ga and Zn count as bonded to O within 2.65, 2.35 and 2.5 Å, and to H within 2.45, 2.2 and 2.25. A bond to O is broken or made if it passes that by 0.15 Å on both sides. Coordinates are in Å from the O, the vacant site, the H or the middle of two H.", "film's_making": "The film is modelled by 7 cubic, periodic and stoichiometric cells of 177 atoms, with no surface and no hydrogen of their own. A learned potential cooled each from a melt, at 30 K/ps from 1,900 to 700 K, at no pressure. Most compositions were cooled more slowly, but those like this one then tend to crystallise. 1 more of this film's cells was dropped for beginning to crystallise. r²SCAN relaxed the cells to zero pressure, though a cube keeps a shear stress of about 1 GPa, and aged them: it put a vacancy (neutral, and +2) or a proton at each O, or a hydride beside each metal atom, relaxed, undid that and relaxed again, and kept any form that was over 0.04 eV lower with no O–O or metal–metal bond. A wider search can still find lower ones. A sputtered or ALD film isn't made so, and its structure may differ.", "known_errors": "At 34 sites r²SCAN's search was repeated with twice the effort and another seed. Of their 60 forms, 49 kept their energy within 0.05 eV. Seven came out lower, by up to 0.4 eV (about 30% of r²SCAN's gap), and four higher, by up to 0.75. Forms in five compositions were relaxed again in cells eight times as large, in r²SCAN at the lower cutoff and with no new search. Some bare vacancies then gave their electrons to the band, and fell by 0.4 to 1.5 eV (30% of r²SCAN's gap or more), so the small cell can hold forms that a film wouldn't. They were all three neutral ones whose filled level lay within 0.3 eV of the conduction edge, three of 13 from there to 0.7, and seven of nine at +1 within 0.6, but none of 13 deeper forms. With electrons kept at the defect, 39 levels moved by 0.05 eV (root mean square; 4% of that gap), and 81 formation energies by 0.06, but 20 others, in which more than five atoms move over 0.5 Å, by 0.18 (15%). At the same structures, 16 r²SCAN levels differed in VASP by 0.04 eV, and 40 formation energies by 0.07 (root mean squares; 3 and 5% of the gap). From each method's conduction edge, 29 levels lay on average 0.57 eV higher in r²SCAN than in the RPA with G₀W₀'s edge, and 0.40 higher in HSE06 (19 and 14% of G₀W₀'s gap). DD-PBE0's and HISS's differed from the RPA's by 2 and 5% of it (root mean squares), though their gaps are 17% wider. Where the ionised vacancy barely stays at its site, how far it settles depends on the search. ", "lab_check": "We found no measured thermodynamic level or formation energy of this defect in an amorphous film, so those and their trends with composition are unchecked. In crystalline ZnO, each method makes the vacancy deep, with no stable +1 charge, as is observed. Its filled level's depth there was 32% (1.0 eV) less than its absorption peak's energy in HSE06, which misses our bar of 0.8 eV, and 9 to 11% less in DD-PBE0 and HISS. With no bar set, 53 neutral vacancies' filled levels in amorphous InGaZnO₄ were compared with the mean optical depths of states in two sorts of transistor, which were put down to vacancies only by comparison with DFT. On average HSE06's were 17 and 31% too shallow, DD-PBE0's 36 and 13% too deep, and HISS's within 15%. HSE06's gap of amorphous InGaZnO₄ is 21% under measured ones, and DD-PBE0's and HISS's are 8 to 9% over.", "cell": {"atoms": "In60 Ga6 Zn6 O105", "side_Å": 13.31, "film's_density_g/cm³": 6.57}, "site": "cell 2, site 77 (In2GaZn), an O that was chosen at random, apart from its cell's others", "that_O_in_the_perfect_film": {"its_metals_(and_how_many_O_each_has)": "Zn at 1.97 Å (4 O), In at 2.13 Å (6 O), Ga at 2.15 Å (5 O), In at 2.21 Å (5 O)", "Bader_charge_e": -1.29, "electron's_potential_energy_over_the_mean_at_O_eV": 0.16, "atoms_within_3.5_Å_xyz": "O 0.00 0.00 0.00; Zn -0.39 -1.20 1.52; In 0.86 0.22 -1.93; Ga 1.82 0.56 0.99; In -0.91 2.01 0.13; O 0.65 1.97 1.54; O 2.21 -1.33 0.98; O 2.46 1.15 -0.69; O 0.21 2.33 -1.77; O -2.31 -0.90 1.98; O -2.41 -1.78 -1.11; O -2.80 1.47 0.72; O -0.63 -3.10 0.92; O 1.99 -1.57 -2.18; O -0.90 0.34 -3.21; O 0.67 -0.93 3.27"}, "cell's_gap_eV": {"r²SCAN": 1.1, "HSE06": 2.11, "DD-PBE0": 2.8, "HISS": 3.0, "HSE06, relaxed": 2.17}, "calculated_static_permittivity_in_the_correction": 14.6, "charges": [{"charge": "+2", "starting_structures": "28, of which 6 went to another place or bonding", "film's_change": {"furthest_move": "O by 1.68 Å", "move_over_0.5_Å": "4 O and 1 Zn", "bonds_broken": "5 In–O and 1 Zn–O", "bonds_made": "5 In–O and 1 Zn–O"}, "atoms_within_3.5_Å_xyz": "O -1.53 0.27 1.06; Zn -0.20 -1.08 1.60; In 0.94 0.35 -2.08; O 1.85 -1.25 0.92; In -0.95 2.22 0.57; Ga 2.23 0.59 1.01; O 0.94 1.91 1.40; O 0.14 2.27 -1.59; O 2.45 1.11 -0.76; O -0.71 -2.89 0.93; O -2.46 -1.69 -1.10; O 1.89 -1.50 -2.19; O -0.89 0.37 -3.19", "formation_energy_eV": {"r²SCAN": 2.27, "HSE06": 2.36, "DD-PBE0": 2.98, "HISS": 3.37, "HSE06, relaxed": 2.4}, "of_which_the_images'_correction_in_r²SCAN_eV": 0.35, "a_lower_form_one_hop_away": {"hop": "the vacancy moves", "barrier_in_r²SCAN_eV": 0.9, "formation_energy_eV": {"r²SCAN": 2.02, "HSE06": 2.1, "DD-PBE0": 2.72, "HISS": 3.11, "HSE06, relaxed": 2.16}}, "to_add_for_a_free_energy_eV": {"for its O, against 0.2 bar of O₂": {"100 °C": -0.39}}}, {"charge": "+1", "starting_structures": "1, of which 1 gave electrons to the conduction band", "no_form": "r²SCAN found none here, and the hybrids weren't tried."}, {"charge": "0", "starting_structures": "59, of which 52 gave electrons to the conduction band and 7 went to another place or bonding", "no_form": "r²SCAN found none here, and the hybrids weren't tried."}], "level_(+2/0)_from_the_conduction_edge_eV": "None was found: in r²SCAN no starting structure held further electrons at the defect while that stayed at its site, so there it's a shallow donor.", "note_on_the_runs": "A run of rough relaxations has up to four, with the time of all and the steps of the longest.", "run_times": ["rough r²SCAN relaxations of a search, in our DFT code, 24 runs (176 to 177 atoms): 32 to 972 s each on 8 vCPUs (AMD EPYC, Intel Xeon).", "relaxations with a learned potential, and not DFT (176 atoms): 8 s on one shared H100.", "rough r²SCAN relaxations of a search, in our DFT code, 10 runs (176 atoms): 338 to 862 s each on 4 vCPUs (AMD EPYC).", "r²SCAN relaxation and single point, in our DFT code, 2 runs (176 to 177 atoms): 299 to 323 s each on 8 vCPUs (AMD EPYC, Intel Xeon).", "single points in HSE06, DD-PBE0, HISS, with the search for lower states, in our DFT code, 2 runs (176 to 177 atoms): 40 to 41 s each on one H200.", "HSE06 relaxation and single point, in our DFT code, 2 runs (176 to 177 atoms): 23 to 27 s each on one H200.", "the molecule O₂ in each method, in our DFT code (2 atoms): 82 s on one H200.", "r²SCAN force constants by finite differences, in our DFT code (177 atoms): 409 s on 8 vCPUs (AMD EPYC).", "single points in r²SCAN, HSE06, DD-PBE0, HISS, with the search for lower states, in our DFT code (177 atoms): 156 s on one H200.", "single points in HSE06, with the search for lower states, in our DFT code (177 atoms): 43 s on one H200."]}